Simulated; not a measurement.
{"formula": "Lu2ZrO5", "space_group": "Cmcm", "property": "Seebeck coefficient against doping and temperature", "of": {"carriers": "holes"}, "method": {"name": "Boltzmann equation at a constant relaxation time, on HSE06's bands with spin–orbit coupling, as our own script fitted them to its levels and r²SCAN's", "program": "The DFT code and BoltzTraP2 26.3.1", "known_error": "In our only tests with gaps over 1 eV in r²SCAN, on three oxides and TiCoSb, whose gaps reach 2.2 eV, it fell short of all 14 measured coefficients, typically by a third."}, "notes": ["BoltzTraP2 interpolated the bands from 177 k-points that symmetry leaves distinct, and misses further points near the edges by about 2 meV.", "Each mass is that of one parabolic band with as many holes and the same conductivity or Seebeck coefficient.", "The values without an axis are for grains of all orientations side by side.", "While one sign of carrier conducts, the coefficient depends on how the relaxation time changes with energy, and not on its length. The second set of values has scattering in proportion to the density of states, which in doped crystals missed measurements by more, nearly always falling short, and sometimes had the wrong sign.", "The highest power factor is sought among the dopings of 10¹⁷ to 10²¹ per cm³ that give the coefficient the carriers' own sign, and leave the Fermi level within 0.5 eV of the gap.", "Doping only moves the Fermi level in the static crystal's bands, which is crude at 10²¹ per cm³. Phonon drag and polarons are left out, and whether the crystal can be so doped or so heated isn't calculated.", "The remaining notes are on the crystal's structure and ground state.", "The gap in r²SCAN is typically 20 to 30% too narrow, by our tests."], "values": {"net_doping_per_cm3": [1e+18, 1e+19, 1e+20, 1e+21], "seebeck_coefficient_microvolt_per_K": {"300 K": [622, 425, 236, 83], "600 K": [711, 513, 316, 128], "900 K": [754, 556, 358, 164]}, "seebeck_coefficient_with_scattering_by_density_of_states_microvolt_per_K": {"300 K": [550, 353, 172, 44], "600 K": [650, 452, 258, 79], "900 K": [701, 503, 305, 114]}, "seebeck_coefficient_by_axis_microvolt_per_K": {"a": {"300 K": [615, 418, 231, 72], "600 K": [702, 504, 307, 118], "900 K": [748, 550, 352, 160]}, "b": {"300 K": [609, 411, 222, 73], "600 K": [698, 500, 304, 120], "900 K": [747, 549, 351, 161]}, "c": {"300 K": [632, 434, 246, 90], "600 K": [720, 522, 325, 135], "900 K": [759, 561, 363, 167]}}, "conductivity_over_relaxation_time_1e18_per_ohm_m_s": {"300 K": [0.017, 0.17, 1.6, 15], "600 K": [0.014, 0.14, 1.4, 12], "900 K": [0.01, 0.1, 1.0, 8.8]}, "conductivity_over_relaxation_time_by_axis_1e18_per_ohm_m_s": {"a": {"300 K": [0.011, 0.11, 1.1, 9.5], "600 K": [0.0089, 0.089, 0.87, 7.2], "900 K": [0.0064, 0.064, 0.63, 5.3]}, "b": {"300 K": [0.013, 0.13, 1.3, 9.8], "600 K": [0.0098, 0.098, 0.95, 7.7], "900 K": [0.007, 0.07, 0.68, 5.7]}, "c": {"300 K": [0.025, 0.25, 2.5, 26], "600 K": [0.023, 0.23, 2.3, 21], "900 K": [0.018, 0.18, 1.8, 15]}}, "fermi_level_below_the_valence_band_top_eV": {"300 K": [-0.12, -0.06, 0.01, 0.12], "600 K": [-0.3, -0.18, -0.06, 0.09], "900 K": [-0.52, -0.34, -0.16, 0.04]}, "conductivity_mass_in_electron_masses": {"300 K": [1.7, 1.7, 1.7, 1.9], "600 K": [2.0, 2.0, 2.1, 2.4], "900 K": [2.7, 2.7, 2.8, 3.2]}, "seebeck_mass_in_electron_masses": {"300 K": [2.7, 2.7, 2.8, 2.9], "600 K": [2.7, 2.7, 2.7, 2.5], "900 K": [2.5, 2.5, 2.5, 2.3]}, "highest_power_factor_over_relaxation_time_1e10_W_per_m_K2_s": {"300 K": 12, "600 K": 22, "900 K": 24}, "doping_at_that_power_factor_per_cm3": {"300 K": 5e+20, "600 K": 6e+20, "900 K": 7e+20}, "seebeck_coefficient_at_that_power_factor_microvolt_per_K": {"300 K": 128, "600 K": 174, "900 K": 189}, "gap_of_these_bands_eV": 5.78}, "structure": {"cell": {"a": 4.059, "b": 10.937, "c": 10.772}, "sites": [["Lu", "8f", 0, 0.1397, 0.0641], ["Zr", "4c", 0, 0.8201, 0.25], ["O", "4c", 0, 0.2556, 0.25], ["O", "8f", 0, 0.0481, 0.6182], ["O", "8f", 0, 0.2948, 0.5828]], "relaxed_in": "r²SCAN", "starting_structure": "a calculated one, made by putting other elements into a structure from the Materials Project or the Crystallography Open Database and relaxing it with the learned potential PET-OMat"}, "ground_state": {"method": "r²SCAN", "program": "dft", "energy_above_hull_meV_per_atom": 37, "magnetic_order": "none"}, "notes_on_the_results": {"notes": ["The bands are r²SCAN's, corrected by a fit to HSE06's own levels at 53 k-points. Near the edges the fit misses a point that is left out of it by about 17 meV, on average.", "The bands have a gap of 5.78 eV, against a gap of 4.41 eV in r²SCAN with spin–orbit coupling.", "Within 0.3 eV of their top, the valence bands have maxima at a point near k = (0.33, 0, 0) (2 valleys) and at Γ (one valley, 0.23 eV lower). Here k is in the reciprocal axes of the conventional cell. Near the valence band's top the fit misses one of HSE06's own levels by 62 meV, so a valley there may be only the fit's, and the holes' masses and coefficients may be well off. Valleys with a barrier of under 15 meV between them count as one."]}, "run_times": {"this_property": ["r²SCAN+SOC single point with band energies, 6 runs (16 atoms, 48 k-points): from 15 s (bands at 11 k-points) to 34 s (bands at 58 k-points) on 16 vCPUs (AMD EPYC), summing to 2.6 min.", "Gaussian-process model of a hybrid's correction to the bands, 4 runs: 2 to 4 s each on 4 vCPUs (AMD EPYC), summing to 10 s.", "HSE06+SOC single point with band energies, 6 runs (16 atoms, 24 k-points, light settings): from 53 s (bands at 6 k-points) to 77 s (bands at 9 k-points) on 32 vCPUs (AMD EPYC), summing to 6.4 min.", "BoltzTraP2, band interpolation and Boltzmann transport (16 atoms, 17 bands, 177 irreducible k-points): 10 s on 4 vCPUs (AMD EPYC).", "BoltzTraP2, band interpolation and search for valleys (16 atoms, 17 bands, 177 irreducible k-points): 2 s on 4 vCPUs (AMD EPYC).", "Together these used 4.1 vCPU-hours."]}}